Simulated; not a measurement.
{"formula": "SnSe", "space_group": "I4mm", "property": "band gap under pressure", "method": {"name": "r²SCAN+rVV10, from cells of slightly less and more volume with the shape and atoms relaxed, at 0 K", "program": "dft", "known_error": "In our tests of r²SCAN on nine mostly stiff crystals without moments, the gap's dE/d ln V was on average 1.0 eV from the measured one and its dE/dP 7 meV per GPa, though a soft crystal's error per GPa can be many times that."}, "notes": ["The remaining notes are on the crystal's structure and ground state.", "With spin–orbit coupling a gap in r²SCAN+rVV10 is usually too narrow, so it needn't be nearer the real one than the gap without."], "caution": "Some of these results are doubtful; see the notes after them.", "structure": {"cell": {"a": 4.234, "c": 6.007}, "sites": [["Sn", "2a", 0, 0, 0], ["Se", "2a", 0, 0, 0.4782]], "relaxed_in": "r²SCAN+rVV10", "starting_structure": "a calculated one from the Open Quantum Materials Database"}, "values": {"gap_slope_with_pressure_meV_per_GPa": -142, "gap_slope_with_log_volume_eV": 6.13, "least_direct_gap_slope_with_log_volume_eV": 6.35, "hydrostatic_bulk_modulus_GPa": 43.3}, "measured": ["Measured on SnSe (Pnma): bulk modulus 31 GPa (isothermal).", "Measured on SnSe (alpha-SnSe, GeS type, orthorhombic Pnma): bulk modulus 31.1 GPa (synchrotron powder XRD in DAC)."], "ground_state": {"method": "r²SCAN+rVV10", "program": "dft", "energy_above_hull_meV_per_atom": 40, "band_gap_eV": 0.23, "band_gap_with_spin_orbit_eV": 0.0, "magnetic_order": "none"}, "notes_on_the_results": {"notes": ["With 1% less and more volume (steps of 0.01 in ln V), and the shape and atoms relaxed, the pressure changes by +0.45 and −0.42 GPa, which is a bulk modulus of 43.3 GPa. Each 1% of volume changes a by 0.28% and c by 0.43%.", "The r²SCAN+rVV10 gap changes by −64 meV when squeezed and by +58 meV when stretched, so dE/d ln V is 6.13 eV and dE/dP is −141.7 meV per GPa.", "The least direct gap changes by −67 meV when squeezed and by +60 meV when stretched, so its dE/d ln V is 6.35 eV and its dE/dP is −146.7 meV per GPa.", "Its elastic constants didn't settle whether the structure is mechanically stable, and these results are for it with its symmetry kept.", "Spin–orbit coupling closes the gap in r²SCAN+rVV10, so these values, which leave it out, may be far off.", "The remaining notes are on the crystal's structure and ground state.", "The crystal's relaxation moved far from the starting structure.", "The crystal's relaxation began in space group Aem2 with 4 atoms in the primitive cell, and ended within 0.03 Å of the higher symmetry of space group I4mm.", "The crystal lies 40 meV per atom above another structure of this formula, one from the Materials Project in space group Pnma.", "In r²SCAN+rVV10, a gap as narrow as this crystal's is often half the real one, or less."]}, "run_times": {"this_property": ["r²SCAN+rVV10 relaxation in a fixed cell, 7 runs (2 atoms, 9×9×9 k-mesh): from 13 s (1 step) to 21 s (4 steps) on 4 vCPUs (Intel Xeon), summing to 1.9 min.", "r²SCAN+rVV10 single point with band energies, 3 runs (2 atoms): from 9 s (432 k-points, bands at 205 k-points) to 9 s (400 k-points, bands at 199 k-points) on 4 vCPUs (Intel Xeon), summing to 27 s.", "Together these used 9.3 vCPU-minutes."]}}